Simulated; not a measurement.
{"formula": "CuGeO3", "space_group": "P2_1/c", "property": "band gap", "method": {"name": "HSE06, without phonons or spin–orbit coupling", "program": "dft", "known_error": "In our tests on nine magnetic oxides of copper, HSE06's gap was always wider than the measured one, by 1.4 eV on average."}, "notes": ["Whether the gap is direct is judged in the zone of the magnetic cell, which is twice as large as the crystal's primitive cell and folds its bands.", "Excitations within a partly filled d shell can absorb light far below this gap.", "The remaining notes are on the crystal's structure and ground state.", "A real form can lie above another if it is made at high pressure or temperature. DFT can also misrank two forms, as r²SCAN puts rutile above anatase, and hcp Co above bcc.", "r²SCAN can choose the wrong magnetic order, or give one to a crystal that really has none."], "caution": "The crystal's structure or ground state is in some doubt; see the notes after the results.", "values": {"band_gap_eV": 3.37, "gap_type": "direct", "least_direct_gap_eV": 3.37, "sizes_of_the_largest_moments_within_atomic_spheres_μB": {"Cu": 0.75}}, "measured": ["Measured on CuGeO3 (orthorhombic chain germanate, Pmma): band gap 3.5 eV (optical absorption).", "Measured on Cu6Ge6O18 (dehydrated dioptase type, R-3): band gap 3.47 eV (powder, 300 K, UV-VIS reflectance).", "Measured on CuGeO3 (Pmma): optical gap 3.5 eV (roughly, at an unstated temperature, from the absorption edge)."], "structure": {"cell": {"a": 4.854, "b": 6.745, "c": 6.254, "beta": 93.64}, "sites": [["Cu", "2a", 0, 0, 0], ["Cu", "2c", 0, 0, 0.5], ["Ge", "4e", 0.4966, 0.2026, 0.2534], ["O", "4e", 0.1517, 0.1133, 0.2541], ["O", "4e", 0.3286, 0.697, 0.5004], ["O", "4e", 0.3421, 0.0449, 0.6837]], "relaxed_in": "r²SCAN", "starting_structure": "a calculated one from the Materials Project"}, "ground_state": {"method": "r²SCAN", "program": "dft", "energy_above_hull_meV_per_atom": 80, "band_gap_eV": 1.19, "magnetic_order": "antiferromagnetic", "kind_of_order_is_decided_in_this_method": false}, "notes_on_the_results": {"notes": ["The remaining notes are on the crystal's structure and ground state.", "Another structure of this formula, a measured one (COD 1539510) in space group Pmma, lies 44 meV per atom below the crystal.", "The magnetic order is undecided, since the lowest states are too close to rank with confidence."]}, "run_times": {"this_property": ["HSE06 single point with band energies (40 atoms, 24 k-points, bands at 2 k-points, spin-polarised): 77 s on 32 vCPUs (AMD EPYC)."]}}